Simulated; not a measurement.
{"material": "amorphous SiO₂/largely crystalline HfO₂ with an oxide layer of 50% Dy and 50% Ti", "family": "dipole layers between amorphous silica and largely crystalline hafnia", "design": {"dopant": "Dy", "codopant": "Ti", "share": 50}, "added_cations_1e14_per_cm2": {"Dy": 3.63, "Ti": 3.63}, "method": "Learned potentials made this structure. NEP89 quenched the two films, and PET-MAD relaxed them, and then, with every mass set to 25 u, melted the middle of the stack at 5000 K, held it at 3200 K for 4.5 ps, cooled it to 1400 K in 9 ps and then to 100 K, and relaxed it. r²SCAN in our DFT code at 500 eV (PAW, Γ point, dipole correction) then relaxed it for up to 12 steps, towards 0.12 eV/Å. Atoms tagged 0 stayed where the potentials put them, and those tagged 2 moved as one body. The undoped stacks' and crystalline oxides' values were calculated beforehand in our DFT code, with the same PAW files. A threshold shift is the vacuum step of a blank, which is the same stack with a layer of HfO₂, less this stack's. The learned potential is poor for open 4f shells, so it melted Y in place of Dy, and only the DFT relaxation tells the two apart. There Dy is trivalent, with its 4f electrons held in the core, so their levels are left out of the gap.", "check_against_measurements": "This method missed its check: for six elements, differences between mean shifts were 0.32 V off, where 0.25 was allowed and predicting no change gives 0.44. That supports a large change's direction, and not its size. The other quantities are unchecked. Measured with Dy alone, in other stacks: about −0.25 V from a 1 nm cap, of which an unknown share reached the interface (Van Elshocht et al., Journal of Vacuum Science and Technology B 27, 209, 2009). Measured with Ti alone, in other stacks: about +0.25 V for 1 nm of its oxide (Maeng et al., Applied Physics Letters 96, 082905, 2010).", "limits": "There is no silicon channel, gate metal or fixed charge, and the layer was put at the interface by hand. The potentials have no explicit long-range electrostatics. PET-MAD's energies favour large dipoles more than r²SCAN's do, so it probably exaggerates differences between layers. The slab's free faces can set its gap. The melt's height is fixed by an assumed volume for each oxide, which the added thickness mostly repeats.", "note": "This is one small glass. Its step scatters from glass to glass by 0.6 to 1.2 V, depending on the layer, so only the mean of many is a prediction. A state's shares are as our DFT code divides it among the atoms, and another division would give other shares.", "caution": "Some of these results are doubtful; see the notes after them.", "zero_of_the_shifts": "The blank only adds HfO₂ to HfO₂, which should shift nothing, yet its vacuum step lies 0.26 ± 0.05 V from that of the stack with no layer, for an unknown cause. So the zero of these shifts is unsure by about that much, and those from the blank were mostly more negative than the measured ones. This layer's mean shift is negative from the blank and positive from the stack with no layer, so the calculation doesn't show which way it moves a threshold.", "threshold_shift_of_all_cells_V": {"mean": -0.219, "standard_error": 0.068, "cells": 127, "mean_from_the_stack_with_no_layer": 0.053}, "r2SCAN": {"vacuum_step_hafnia_less_silica_eV": -0.496, "slab_gap_eV": 2.936, "highest_filled_state_shares": {"O": 0.94, "Si": 0.0, "Hf": 0.06, "Ti": 0.0, "Dy": 0.0}, "lowest_empty_state_shares": {"O": 0.21, "Si": 0.01, "Hf": 0.0, "Ti": 0.77, "Dy": 0.01}, "threshold_shift_V": -1.199, "largest_force_left_eV_per_angstrom": 0.044, "dopants": {"Dy": {"effective_coordination_number": 5.57, "oxygen_bond_angstrom": 2.261, "share_of_its_oxygens_on_Si": 0.21, "share_of_its_oxygens_on_Hf": 0.53}, "Ti": {"effective_coordination_number": 3.98, "oxygen_bond_angstrom": 1.855, "share_of_its_oxygens_on_Si": 0.12, "share_of_its_oxygens_on_Hf": 0.47}}, "Si_O_Si_bridges": 45, "oxygens_on_one_Si": 6, "O_O_bonds": 0}, "structure_from_the_learned_potentials": {"cell_angstrom": [10.5, 10.5, 29.0], "elements": "O O O O O Si Si O O O O O O O Si O O Si O O O Si Si Si Si O O Si O O O Si O Si O O O O O O O Si O O O Si O Si O O Si Si O O Si O Si O O Si Si O O O Si O Si O O Si O Si O O O O Hf Hf O Hf Hf O O O O O O O O Hf O O Hf Hf O Hf O Hf Hf O O O Hf O Hf Hf O Hf O Hf O O O O Hf O Hf Hf O Hf O Hf O Hf O O O O O O O O O O O O O O O Hf Hf Hf O O O O O Ti Dy O O O O O Dy Dy O O Ti O Ti O O O Ti Dy", "tags": "0001000011000001111000010111010011111001001001101011111011010011100111102112122122111112222121222111112112221121221212221112111222121122212121121111111111111111111111", "positions_angstrom": [[8.595, 2.858, 5.173], [7.49, 2.323, 7.483], [4.572, 2.184, 7.768], [4.069, 6.314, 12.275], [8.938, 7.068, 8.424], [7.246, 3.088, 6.074], [4.482, 1.883, 6.178], [7.182, 4.684, 6.357], [7.714, 0.311, 14.252], [4.985, 10.378, 9.342], [0.291, 10.341, 7.838], [3.583, 8.041, 5.721], [9.866, 8.601, 6.131], [5.073, 6.066, 6.285], [10.054, 2.414, 5.775], [9.943, 4.388, 11.411], [1.897, 4.877, 11.966], [4.556, 1.48, 9.218], [3.554, 1.829, 14.936], [5.875, 2.416, 5.494], [7.478, 7.368, 6.323], [3.532, 6.531, 6.325], [8.811, 2.454, 8.405], [2.28, 9.401, 12.218], [6.568, 6.095, 6.86], [8.59, 3.717, 9.356], [2.96, 1.078, 9.518], [5.752, 2.93, 11.713], [2.935, 6.519, 7.846], [3.468, 4.996, 9.904], [10.207, 0.818, 5.437], [3.209, 9.513, 6.309], [4.429, 3.804, 12.071], [10.104, 8.51, 11.517], [0.621, 9.484, 12.338], [2.871, 0.33, 12.775], [9.03, 1.146, 9.35], [2.65, 5.409, 5.511], [6.499, 6.269, 8.481], [5.888, 1.884, 12.918], [4.184, 0.282, 5.933], [2.167, 3.931, 6.052], [0.976, 5.601, 9.57], [8.343, 9.506, 7.95], [10.048, 2.59, 7.385], [7.647, 6.866, 9.44], [5.115, 10.263, 14.143], [9.527, 10.202, 8.847], [8.028, 5.901, 10.66], [0.786, 3.398, 5.349], [3.49, 5.014, 11.539], [3.612, 0.369, 14.238], [9.899, 9.224, 10.089], [2.767, 9.157, 10.664], [0.607, 5.475, 11.15], [2.064, 4.099, 7.687], [3.379, 9.973, 9.376], [10.142, 2.275, 14.62], [1.741, 9.798, 5.713], [8.428, 4.343, 10.831], [8.673, 8.107, 7.155], [3.147, 9.31, 7.911], [0.202, 7.004, 11.556], [6.329, 7.75, 12.895], [7.104, 8.628, 11.777], [3.262, 2.797, 5.648], [2.335, 5.307, 8.758], [7.071, 8.171, 10.228], [6.637, 10.148, 11.922], [6.426, 0.418, 13.361], [8.676, 8.411, 12.313], [0.245, 10.005, 6.247], [3.949, 2.771, 23.76], [5.272, 2.662, 20.24], [6.486, 4.478, 18.584], [1.507, 2.77, 23.821], [9.351, 1.05, 19.67], [2.656, 4.52, 23.395], [9.156, 8.019, 21.806], [0.933, 9.057, 18.238], [0.068, 6.269, 22.296], [9.197, 9.775, 23.757], [4.34, 6.153, 19.802], [4.793, 1.859, 17.936], [9.519, 4.677, 18.417], [2.095, 0.101, 18.358], [4.22, 4.86, 17.185], [9.196, 2.774, 23.759], [6.755, 2.772, 23.814], [2.655, 1.019, 23.394], [6.436, 1.022, 21.996], [5.951, 5.642, 14.441], [7.902, 4.521, 23.388], [3.28, 0.921, 17.063], [1.507, 9.768, 23.819], [0.07, 2.771, 22.29], [9.159, 1.028, 21.803], [1.186, 8.6, 15.043], [6.171, 1.034, 19.294], [7.77, 6.341, 20.185], [1.461, 5.525, 17.829], [7.713, 2.894, 15.826], [2.656, 8.018, 23.396], [4.068, 7.207, 15.472], [10.096, 6.193, 16.879], [5.318, 6.272, 22.286], [6.432, 4.522, 21.997], [7.903, 8.021, 23.388], [1.996, 2.476, 16.967], [4.519, 4.136, 19.142], [3.908, 1.022, 21.809], [2.442, 7.902, 19.13], [6.756, 6.272, 23.812], [3.949, 9.774, 23.766], [8.418, 8.145, 19.752], [3.907, 8.026, 21.81], [2.062, 5.934, 19.723], [7.905, 1.022, 23.386], [1.184, 1.021, 22.005], [0.071, 9.769, 22.29], [0.279, 6.305, 20.268], [0.665, 3.368, 18.258], [10.152, 7.253, 15.026], [5.318, 2.771, 22.288], [2.755, 10.078, 15.398], [7.204, 3.651, 11.612], [2.47, 3.926, 19.373], [1.182, 4.522, 22.009], [1.509, 6.269, 23.827], [3.952, 6.272, 23.763], [10.36, 9.665, 19.918], [6.757, 9.772, 23.814], [5.14, 9.93, 20.164], [10.491, 2.726, 20.139], [9.154, 4.527, 21.804], [3.905, 4.526, 21.806], [9.197, 6.271, 23.768], [1.648, 7.614, 16.655], [1.184, 8.016, 22.008], [4.488, 8.27, 19.324], [5.318, 9.772, 22.291], [8.142, 4.466, 19.791], [7.757, 2.305, 19.634], [6.434, 8.023, 21.998], [6.488, 8.05, 18.6], [9.942, 1.675, 17.851], [2.448, 5.137, 14.981], [6.294, 9.072, 17.039], [8.057, 6.843, 14.264], [7.802, 10.131, 19.796], [5.432, 2.329, 10.246], [8.753, 4.846, 13.693], [9.618, 7.775, 18.142], [0.161, 9.778, 16.31], [1.681, 3.111, 14.908], [6.369, 4.522, 16.386], [8.285, 5.616, 16.181], [4.48, 9.341, 17.552], [4.866, 6.886, 13.829], [0.117, 4.282, 16.135], [9.108, 3.79, 15.037], [7.041, 0.216, 17.375], [2.549, 8.321, 13.377], [7.016, 8.218, 15.707], [2.979, 6.013, 16.356], [8.868, 0.846, 15.961]]}, "structure_after_r2SCAN": {"cell_angstrom": [10.5, 10.5, 29.0], "elements": "O O O O O Si Si O O O O O O O Si O O Si O O O Si Si Si Si O O Si O O O Si O Si O O O O O O O Si O O O Si O Si O O Si Si O O Si O Si O O Si Si O O O Si O Si O O Si O Si O O O O Hf Hf O Hf Hf O O O O O O O O Hf O O Hf Hf O Hf O Hf Hf O O O Hf O Hf Hf O Hf O Hf O O O O Hf O Hf Hf O Hf O Hf O Hf O O O O O O O O O O O O O O O Hf Hf Hf O O O O O Ti Dy O O O O O Dy Dy O O Ti O Ti O O O Ti Dy", "tags": "0001000011000001111000010111010011111001001001101011111011010011100111102112122122111112222121222111112112221121221212221112111222121122212121121111111111111111111111", "positions_angstrom": [[8.595, 2.858, 5.173], [7.49, 2.323, 7.483], [4.572, 2.184, 7.768], [4.228, 6.405, 12.038], [8.938, 7.068, 8.424], [7.246, 3.088, 6.074], [4.482, 1.883, 6.178], [7.182, 4.684, 6.357], [8.022, 0.611, 14.07], [5.068, 10.397, 9.274], [0.291, 10.341, 7.838], [3.583, 8.041, 5.721], [9.866, 8.601, 6.131], [5.073, 6.066, 6.285], [10.054, 2.414, 5.775], [10.038, 4.38, 11.327], [1.98, 4.954, 11.994], [4.612, 1.493, 9.218], [3.786, 2.056, 14.637], [5.875, 2.416, 5.494], [7.478, 7.368, 6.323], [3.532, 6.531, 6.325], [8.811, 2.454, 8.405], [2.514, 9.39, 12.137], [6.568, 6.095, 6.86], [8.612, 3.737, 9.333], [3.034, 1.059, 9.551], [5.808, 3.02, 11.663], [2.935, 6.519, 7.846], [3.475, 4.929, 9.857], [10.207, 0.818, 5.437], [3.209, 9.513, 6.309], [4.462, 3.85, 12.049], [10.211, 8.564, 11.521], [0.824, 9.485, 12.329], [3.173, 0.322, 12.59], [9.02, 1.144, 9.344], [2.65, 5.409, 5.511], [6.499, 6.269, 8.481], [6.0, 1.989, 12.854], [4.184, 0.282, 5.933], [2.167, 3.931, 6.052], [1.013, 5.666, 9.583], [8.343, 9.506, 7.95], [10.048, 2.59, 7.385], [7.649, 6.888, 9.436], [5.388, 10.454, 14.163], [9.527, 10.202, 8.847], [8.113, 5.957, 10.643], [0.786, 3.398, 5.349], [3.57, 5.082, 11.475], [3.862, 0.534, 14.069], [9.994, 9.268, 10.088], [2.902, 9.082, 10.586], [0.666, 5.519, 11.165], [2.064, 4.099, 7.687], [3.47, 9.971, 9.344], [10.568, 2.723, 14.442], [1.741, 9.798, 5.713], [8.501, 4.399, 10.803], [8.673, 8.107, 7.155], [3.147, 9.31, 7.911], [0.27, 7.047, 11.569], [6.345, 7.863, 12.832], [7.15, 8.715, 11.731], [3.262, 2.797, 5.648], [2.335, 5.307, 8.758], [7.098, 8.217, 10.192], [6.776, 10.261, 11.866], [6.66, 0.577, 13.293], [8.749, 8.516, 12.253], [0.245, 10.005, 6.247], [4.365, 3.3, 23.489], [5.66, 3.144, 19.962], [6.883, 4.973, 18.412], [1.923, 3.299, 23.55], [9.758, 1.554, 19.4], [3.072, 5.049, 23.124], [9.573, 8.548, 21.536], [1.291, 9.526, 17.961], [0.484, 6.798, 22.026], [9.613, 10.304, 23.486], [4.769, 6.738, 19.646], [5.262, 2.285, 17.561], [9.945, 5.082, 18.11], [2.444, 0.589, 18.078], [4.568, 5.352, 17.106], [9.613, 3.303, 23.488], [7.171, 3.301, 23.543], [3.071, 1.549, 23.123], [6.852, 1.551, 21.725], [6.143, 5.809, 14.395], [8.318, 5.05, 23.117], [3.671, 1.361, 16.789], [1.923, 10.297, 23.548], [0.486, 3.3, 22.02], [9.575, 1.557, 21.532], [1.306, 8.959, 14.795], [6.579, 1.537, 19.014], [8.204, 6.836, 19.895], [1.816, 5.94, 17.621], [8.149, 3.232, 15.634], [3.072, 8.548, 23.126], [4.463, 7.624, 15.452], [10.42, 6.621, 16.647], [5.734, 6.801, 22.016], [6.848, 5.051, 21.726], [8.319, 8.55, 23.118], [2.445, 3.007, 16.682], [4.924, 4.742, 19.067], [4.325, 1.551, 21.538], [2.844, 8.366, 18.767], [7.172, 6.801, 23.541], [4.365, 10.303, 23.495], [8.799, 8.661, 19.493], [4.323, 8.555, 21.539], [2.44, 6.464, 19.462], [8.322, 1.551, 23.115], [1.6, 1.55, 21.734], [0.487, 10.298, 22.019], [0.664, 6.816, 19.99], [1.146, 3.829, 18.047], [10.273, 7.677, 14.802], [5.734, 3.3, 22.017], [2.962, 10.342, 15.233], [7.242, 3.758, 11.564], [2.887, 4.436, 19.199], [1.598, 5.051, 21.738], [1.925, 6.798, 23.556], [4.368, 6.801, 23.492], [10.754, 10.157, 19.635], [7.173, 10.302, 23.544], [5.53, 10.473, 19.906], [10.91, 3.232, 19.884], [9.57, 5.057, 21.533], [4.321, 5.055, 21.536], [9.613, 6.8, 23.497], [1.852, 7.923, 16.336], [1.6, 8.545, 21.737], [4.882, 8.817, 19.076], [5.734, 10.302, 22.02], [8.595, 4.958, 19.534], [8.173, 2.819, 19.344], [6.85, 8.552, 21.727], [6.846, 8.596, 18.378], [10.386, 2.162, 17.596], [3.283, 5.56, 14.616], [6.666, 9.574, 16.772], [8.162, 7.104, 14.148], [8.202, 10.658, 19.55], [5.484, 2.38, 10.212], [8.966, 5.157, 13.469], [9.982, 8.234, 17.906], [0.433, 10.187, 16.113], [2.096, 3.591, 14.59], [6.699, 4.7, 16.269], [8.604, 5.877, 15.983], [4.854, 9.891, 17.311], [4.868, 6.867, 13.776], [0.628, 4.923, 15.664], [9.49, 4.234, 14.842], [7.493, 0.668, 17.128], [2.81, 8.354, 13.316], [7.424, 8.602, 15.558], [3.35, 6.415, 16.179], [9.267, 1.278, 15.72]]}, "notes_on_the_results": {"known_limit": "Where our DFT code holds a lanthanide's 4f shell in the core, it uses pslibrary's PAW files with an added f projector. That projector was set by agreement with VASP, so a repeat in VASP isn't wholly independent. "}, "run_times": ["melt and quench of 2 cells with the learned potential PET-MAD, 64 runs (166 atoms): 2,446 to 5,198 s each on 4 vCPUs (AMD EPYC, Intel Xeon).", "r²SCAN relaxation in our DFT code, 127 runs (166 atoms): 114 to 1,018 s each on 16 vCPUs (AMD EPYC, Intel Xeon).", "HSE06 single point in our DFT code, 4 runs (166 atoms): 541 to 1,932 s each on 16 vCPUs (AMD EPYC, Intel Xeon)."]}